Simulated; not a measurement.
{"material": "amorphous Si₀.₉Hf₀.₁O₂ on InGaP₂", "family": "amorphous insulators on silicon, germanium and other cubic channels", "design": {"channel": "InGaP2", "host": "Si", "guest": "Hf", "share": 0.1, "nitrogen": 0}, "what": "one periodic stack of amorphous Si₀.₉Hf₀.₁O₂ and InGaP₂(001), with two interfaces", "formula": "Ga24Hf5In24O108P40Si43", "method": "A stack is periodic, with two abrupt interfaces on InGaP₂(001), and has no native oxide, interlayer, hydrogen or fixed charge. Both of the channel's faces end in Ga and In. The insulator has just enough extra anions to take the electrons of the faces' cut bonds. The channel is an unstrained, ordered cell of eight atoms, and not a random alloy. The insulator was melted and quenched between the faces by the learned potential PET-MAD, with every mass set to 25 u, under restraints that keep the channel whole, its back bonds free of anions, the anions apart and the film unpolarised. Then r²SCAN relaxed it for up to about eight steps at one k-point, with the channel's inner planes held, and lined up the two sides by the potentials at their atoms. The insulator's edges are medians over 6 cells of the glass alone, which PET-MAD quenched and r²SCAN relaxed. They are from PBE0 with 1/ε∞ of exact exchange, in one snapshot of PET-MAD's zero-point and 300 K vibrations. The channel's edges are HSE06's at r²SCAN's lattice, with the valence edge raised as spin–orbit coupling raises r²SCAN's. The code is our DFT code, but for the channel's lattice and spin–orbit shift and the glass's ε∞, which are VASP's.", "check_against_measurements": {"summary": "This method failed its check, against internal photoemission from one group on 12 channels and photoemission from seven groups on silicon. Between channels, a change in the insulator's conduction edge over the channel's valence edge was 0.68 eV off (root mean square), where 0.5 was allowed and predicting no change gives 0.70. A change of insulator was 0.69 eV off for electrons, against 0.64, and 0.87 for holes, against 0.92. Without silica, both were about twice as far off as predicting no change. Against internal photoemission, the conduction edges of insulators other than silica lay 0.5 eV too low on silicon, on average, and 0.5 eV too high on germanium. Barriers for holes were 0.7 eV too high on average, and Al₂O₃'s and HfO₂'s on silicon 0.9 to 2.3 eV too high. Nine of the alloy channels weren't compared, SiGe among them. The channel's gap, which the barrier for electrons subtracts, is unchecked, as are the density, the permittivity and the bonds.", "properties": {}}, "caveats": ["The potential feels no long-range field, and it sets where the ions near the interface end up, and so the interface's dipole. Melting eight pairs again in r²SCAN moved their mean barriers by up to 0.7 eV, and the standard errors leave that out.", "A stack has a gap if r²SCAN gives it over 0.3 eV at its one k-point. The others are averaged in, and the mean is unsound if they are the majority.", "By our own rule, a cell is partly crystallised if its cations' strongest Bragg peak is over half a perfect crystal's. Glassy ones have 0.15 to 0.4 of it, and some lie between.", "The hybrid's gaps of these glasses can miss those of real films by about 2 eV either way. Silica's is 9.9 eV against a measured 8.9 (Afanas'ev and Stesmans, 2000)."], "this_stack": {"electron_barrier_ev": 2.577, "hole_barrier_ev": 4.814, "r2scan_gap_at_one_k_point_ev": 1.914}, "mean_of_all_stacks": {"electron_barrier_ev": 3.768, "hole_barrier_ev": 3.623, "percent_with_a_gap": 100.0}, "partly_crystallised": false, "strongest_bragg_peak_of_the_cations": 0.153, "mean_atom_of_the_channel_faces": {"bonds_to_insulator_anions": 2.062, "bonds_to_insulator_cations": 0.25, "bonds_along_the_face": 0.0, "share_with_under_four_bonds": 0.062}, "largest_force_left_ev_angstrom": 0.094, "quench_ps": 13.8, "structure_from_learned_potential": {"lattice_angstrom": [[11.355, 0.0, 0.0], [0.0, 11.355, 0.0], [0.0, 0.0, 33.142]], "sites_fractional": [["Ga", 0.0138, 0.9755, 0.4274], ["In", 0.2242, 0.2189, 0.4279], ["Ga", 0.041, 0.4718, 0.4494], ["In", 0.2376, 0.7318, 0.429], ["Ga", 0.4882, 0.9838, 0.4184], ["In", 0.7386, 0.2285, 0.4213], ["Ga", 0.5476, 0.5125, 0.4363], ["In", 0.7523, 0.7453, 0.4074], ["P", 0.1126, 0.3749, 0.3902], ["P", 0.3866, 0.1366, 0.3833], ["P", 0.1093, 0.8525, 0.3805], ["P", 0.3988, 0.6187, 0.3933], ["P", 0.6175, 0.3775, 0.3853], ["P", 0.9003, 0.1189, 0.3875], ["P", 0.6096, 0.8749, 0.3763], ["P", 0.9084, 0.6203, 0.3808], ["Ga", 0.0009, 0.2513, 0.3431], ["In", 0.2496, 0.996, 0.3453], ["Ga", 0.994, 0.7466, 0.3371], ["In", 0.2549, 0.4997, 0.3465], ["Ga", 0.5, 0.2568, 0.3421], ["In", 0.7577, 0.0066, 0.3416], ["Ga", 0.4937, 0.7412, 0.3412], ["In", 0.7556, 0.5041, 0.343], ["P", 0.1144, 0.125, 0.2998], ["P", 0.3856, 0.375, 0.2998], ["P", 0.1144, 0.625, 0.2998], ["P", 0.3856, 0.875, 0.2998], ["P", 0.6144, 0.125, 0.2998], ["P", 0.8856, 0.375, 0.2998], ["P", 0.6144, 0.625, 0.2998], ["P", 0.8856, 0.875, 0.2998], ["Ga", 0.0, 0.0, 0.257], ["In", 0.25, 0.25, 0.257], ["Ga", 0.0, 0.5, 0.257], ["In", 0.25, 0.75, 0.257], ["Ga", 0.5, 0.0, 0.257], ["In", 0.75, 0.25, 0.257], ["Ga", 0.5, 0.5, 0.257], ["In", 0.75, 0.75, 0.257], ["P", 0.1144, 0.375, 0.2141], ["P", 0.3856, 0.125, 0.2141], ["P", 0.1144, 0.875, 0.2141], ["P", 0.3856, 0.625, 0.2141], ["P", 0.6144, 0.375, 0.2141], ["P", 0.8856, 0.125, 0.2141], ["P", 0.6144, 0.875, 0.2141], ["P", 0.8856, 0.625, 0.2141], ["Ga", 0.0, 0.25, 0.1713], ["In", 0.25, 0.0, 0.1713], ["Ga", 0.0, 0.75, 0.1713], ["In", 0.25, 0.5, 0.1713], ["Ga", 0.5, 0.25, 0.1713], ["In", 0.75, 0.0, 0.1713], ["Ga", 0.5, 0.75, 0.1713], ["In", 0.75, 0.5, 0.1713], ["P", 0.1144, 0.125, 0.1285], ["P", 0.3856, 0.375, 0.1285], ["P", 0.1144, 0.625, 0.1285], ["P", 0.3856, 0.875, 0.1285], ["P", 0.6144, 0.125, 0.1285], ["P", 0.8856, 0.375, 0.1285], ["P", 0.6144, 0.625, 0.1285], ["P", 0.8856, 0.875, 0.1285], ["Ga", 0.0006, 0.9995, 0.0856], ["In", 0.2403, 0.2601, 0.0876], ["Ga", 0.9982, 0.496, 0.085], ["In", 0.2555, 0.7481, 0.0873], ["Ga", 0.5037, 0.0028, 0.0841], ["In", 0.75, 0.2489, 0.0842], ["Ga", 0.4971, 0.5041, 0.0872], ["In", 0.7479, 0.7534, 0.083], ["P", 0.1077, 0.372, 0.0402], ["P", 0.3782, 0.1346, 0.0477], ["P", 0.1275, 0.8783, 0.0464], ["P", 0.3889, 0.629, 0.0438], ["P", 0.6145, 0.3852, 0.0452], ["P", 0.885, 0.1216, 0.0408], ["P", 0.6164, 0.8833, 0.0371], ["P", 0.8867, 0.6176, 0.0417], ["Ga", 0.0111, 0.223, 0.9951], ["In", 0.2347, 0.0285, 0.002], ["Ga", 0.0209, 0.7397, 0.0078], ["In", 0.2482, 0.507, 0.0032], ["Ga", 0.4541, 0.2964, 0.0144], ["In", 0.7902, 0.966, 0.9954], ["Ga", 0.5074, 0.741, 0.9971], ["In", 0.7221, 0.5255, 0.9986], ["Si", 0.6229, 0.4672, 0.5268], ["O", 0.0367, 0.4155, 0.7048], ["Si", 0.1153, 0.3138, 0.7278], ["Si", 0.4165, 0.9617, 0.7625], ["O", 0.6271, 0.3998, 0.8818], ["Hf", 0.0325, 0.9336, 0.9336], ["O", 0.229, 0.5646, 0.6201], ["O", 0.3719, 0.1304, 0.6558], ["O", 0.8723, 0.8737, 0.5515], ["Si", 0.0392, 0.8566, 0.7328], ["O", 0.5011, 0.1353, 0.8625], ["Si", 0.7406, 0.5543, 0.7282], ["Si", 0.7697, 0.9963, 0.8964], ["O", 0.4097, 0.9339, 0.8951], ["Hf", 0.4623, 0.3842, 0.8632], ["O", 0.0392, 0.9961, 0.7432], ["O", 0.4378, 0.551, 0.6556], ["O", 0.4881, 0.3012, 0.8115], ["O", 0.1975, 0.3866, 0.7588], ["O", 0.9508, 0.8301, 0.6241], ["O", 0.6194, 0.3458, 0.6438], ["O", 0.7481, 0.5854, 0.9044], ["O", 0.1671, 0.3404, 0.5584], ["Si", 0.3037, 0.3694, 0.5466], ["O", 0.1538, 0.0459, 0.4458], ["Hf", 0.7735, 0.7015, 0.863], ["O", 0.9921, 0.1276, 0.5824], ["O", 0.3347, 0.918, 0.4232], ["Hf", 0.8722, 0.4283, 0.8186], ["O", 0.7357, 0.9453, 0.495], ["Si", 0.2585, 0.6877, 0.5945], ["O", 0.6798, 0.6128, 0.446], ["O", 0.4172, 0.0789, 0.7904], ["O", 0.5864, 0.0312, 0.6586], ["O", 0.0169, 0.2264, 0.7457], ["Si", 0.2269, 0.2641, 0.877], ["O", 0.6326, 0.0065, 0.9131], ["O", 0.8368, 0.5592, 0.6908], ["Si", 0.7385, 0.4436, 0.9083], ["O", 0.953, 0.9194, 0.4742], ["Si", 0.1257, 0.1046, 0.5955], ["O", 0.8046, 0.2321, 0.6124], ["O", 0.7838, 0.0905, 0.8597], ["O", 0.2218, 0.1229, 0.8719], ["O", 0.2272, 0.2375, 0.4878], ["O", 0.4052, 0.7834, 0.9574], ["Si", 0.2832, 0.1491, 0.5201], ["O", 0.7363, 0.4028, 0.9537], ["Si", 0.9993, 0.105, 0.771], ["Si", 0.6914, 0.2296, 0.5173], ["Si", 0.1231, 0.0417, 0.8495], ["O", 0.5203, 0.8077, 0.6587], ["Si", 0.354, 0.9054, 0.9398], ["O", 0.1504, 0.5968, 0.4681], ["O", 0.1072, 0.7844, 0.7685], ["O", 0.7845, 0.4689, 0.6124], ["O", 0.3372, 0.3625, 0.6582], ["O", 0.21, 0.8339, 0.4798], ["O", 0.0917, 0.841, 0.6875], ["O", 0.8057, 0.1674, 0.5381], ["O", 0.779, 0.2864, 0.8168], ["O", 0.8342, 0.4558, 0.752], ["O", 0.631, 0.663, 0.9778], ["O", 0.5047, 0.8554, 0.7749], ["Si", 0.4981, 0.6816, 0.6371], ["Hf", 0.5193, 0.3837, 0.6872], ["Si", 0.2699, 0.2273, 0.6584], ["O", 0.0261, 0.7628, 0.912], ["Si", 0.5251, 0.0029, 0.8805], ["Si", 0.1042, 0.6495, 0.9223], ["O", 0.365, 0.3821, 0.9825], ["O", 0.8001, 0.684, 0.5855], ["O", 0.2218, 0.6431, 0.8937], ["O", 0.9694, 0.33, 0.957], ["Si", 0.0825, 0.8633, 0.639], ["O", 0.5147, 0.2215, 0.7063], ["O", 0.7328, 0.294, 0.477], ["O", 0.0355, 0.3601, 0.4889], ["O", 0.6315, 0.6343, 0.635], ["Si", 0.7935, 0.5961, 0.4777], ["O", 0.249, 0.3219, 0.832], ["Si", 0.7663, 0.8151, 0.74], ["O", 0.2054, 0.0869, 0.556], ["O", 0.1316, 0.6489, 0.9723], ["O", 0.9054, 0.8084, 0.7336], ["O", 0.8488, 0.0205, 0.9368], ["O", 0.397, 0.5418, 0.8537], ["O", 0.4419, 0.9998, 0.7169], ["Si", 0.4836, 0.0954, 0.6847], ["Si", 0.6372, 0.8963, 0.6587], ["O", 0.8962, 0.5313, 0.4551], ["O", 0.2921, 0.7335, 0.8208], ["O", 0.401, 0.7062, 0.6022], ["O", 0.3859, 0.0152, 0.9685], ["O", 0.6387, 0.1225, 0.796], ["O", 0.237, 0.6803, 0.5466], ["Si", 0.7682, 0.1457, 0.8149], ["O", 0.5198, 0.9256, 0.4701], ["O", 0.0338, 0.5255, 0.9153], ["Si", 0.6216, 0.0163, 0.4806], ["Si", 0.5115, 0.1615, 0.8135], ["O", 0.6378, 0.0798, 0.436], ["O", 0.2882, 0.9055, 0.7646], ["O", 0.3726, 0.2443, 0.542], ["Si", 0.8362, 0.8195, 0.5951], ["O", 0.2024, 0.2353, 0.7007], ["Si", 0.609, 0.8423, 0.8076], ["O", 0.12, 0.996, 0.6271], ["O", 0.3334, 0.0371, 0.4954], ["O", 0.6192, 0.4847, 0.7205], ["Si", 0.0488, 0.3917, 0.5356], ["Si", 0.8877, 0.2178, 0.5729], ["O", 0.1806, 0.7847, 0.6162], ["Si", 0.7604, 0.3463, 0.6355], ["O", 0.9402, 0.3463, 0.5625], ["O", 0.6011, 0.5493, 0.5671], ["O", 0.0846, 0.0923, 0.9717], ["O", 0.0785, 0.1177, 0.8109], ["O", 0.1723, 0.918, 0.8331], ["O", 0.1008, 0.3141, 0.8926], ["O", 0.724, 0.8788, 0.6199], ["O", 0.8631, 0.0924, 0.7832], ["O", 0.8291, 0.3361, 0.6792], ["O", 0.5807, 0.9355, 0.8423], ["Si", 0.8515, 0.8691, 0.5026], ["Si", 0.1876, 0.5792, 0.5159], ["O", 0.8247, 0.7331, 0.4879], ["O", 0.8593, 0.5984, 0.8261], ["Si", 0.9968, 0.388, 0.9145], ["O", 0.9363, 0.8548, 0.9808], ["O", 0.7161, 0.6806, 0.7459], ["O", 0.7301, 0.875, 0.7826], ["O", 0.6356, 0.3345, 0.545], ["O", 0.8703, 0.3946, 0.886], ["O", 0.1787, 0.2133, 0.6228], ["O", 0.29, 0.4771, 0.5145], ["O", 0.0673, 0.5348, 0.5383], ["O", 0.5974, 0.1229, 0.5123], ["O", 0.7066, 0.8736, 0.7007], ["Si", 0.1677, 0.4098, 0.8061], ["Si", 0.7087, 0.5818, 0.5976], ["Si", 0.8974, 0.4343, 0.7048], ["O", 0.0301, 0.3799, 0.8114], ["O", 0.2077, 0.9041, 0.9395], ["Si", 0.2599, 0.956, 0.4638], ["O", 0.6306, 0.7187, 0.8302], ["O", 0.344, 0.3095, 0.8993], ["O", 0.5301, 0.4774, 0.4901], ["O", 0.7522, 0.5209, 0.5157], ["Si", 0.3386, 0.4782, 0.627], ["O", 0.3784, 0.427, 0.5847], ["Si", 0.2142, 0.8317, 0.7975], ["O", 0.021, 0.0144, 0.8813], ["O", 0.1845, 0.5414, 0.8218], ["O", 0.8002, 0.8643, 0.8813], ["Si", 0.2771, 0.6175, 0.849]]}, "structure_after_r2scan": {"lattice_angstrom": [[11.355, 0.0, 0.0], [0.0, 11.355, 0.0], [0.0, 0.0, 33.142]], "sites_fractional": [["Ga", 0.0144, 0.9704, 0.4292], ["In", 0.2252, 0.2122, 0.4291], ["Ga", 0.0489, 0.4685, 0.4527], ["In", 0.2404, 0.7275, 0.4309], ["Ga", 0.4864, 0.9754, 0.4204], ["In", 0.741, 0.2239, 0.422], ["Ga", 0.5531, 0.5087, 0.4349], ["In", 0.7559, 0.7447, 0.4079], ["P", 0.1135, 0.3714, 0.3923], ["P", 0.3872, 0.1302, 0.3848], ["P", 0.1104, 0.8479, 0.3819], ["P", 0.4015, 0.6166, 0.3935], ["P", 0.6189, 0.371, 0.385], ["P", 0.9033, 0.1151, 0.3884], ["P", 0.6093, 0.8713, 0.3773], ["P", 0.9077, 0.6181, 0.3802], ["Ga", 0.0006, 0.2501, 0.3438], ["In", 0.2472, 0.9942, 0.3453], ["Ga", 0.9939, 0.7458, 0.3374], ["In", 0.2542, 0.4985, 0.3473], ["Ga", 0.4979, 0.2528, 0.3422], ["In", 0.7568, 0.0056, 0.3424], ["Ga", 0.4928, 0.7393, 0.3412], ["In", 0.7537, 0.5026, 0.3429], ["P", 0.1144, 0.125, 0.2998], ["P", 0.3856, 0.375, 0.2998], ["P", 0.1144, 0.625, 0.2998], ["P", 0.3856, 0.875, 0.2998], ["P", 0.6144, 0.125, 0.2998], ["P", 0.8856, 0.375, 0.2998], ["P", 0.6144, 0.625, 0.2998], ["P", 0.8856, 0.875, 0.2998], ["Ga", 0.0, 0.0, 0.257], ["In", 0.25, 0.25, 0.257], ["Ga", 0.0, 0.5, 0.257], ["In", 0.25, 0.75, 0.257], ["Ga", 0.5, 0.0, 0.257], ["In", 0.75, 0.25, 0.257], ["Ga", 0.5, 0.5, 0.257], ["In", 0.75, 0.75, 0.257], ["P", 0.1144, 0.375, 0.2141], ["P", 0.3856, 0.125, 0.2141], ["P", 0.1144, 0.875, 0.2141], ["P", 0.3856, 0.625, 0.2141], ["P", 0.6144, 0.375, 0.2141], ["P", 0.8856, 0.125, 0.2141], ["P", 0.6144, 0.875, 0.2141], ["P", 0.8856, 0.625, 0.2141], ["Ga", 0.0, 0.25, 0.1713], ["In", 0.25, 0.0, 0.1713], ["Ga", 0.0, 0.75, 0.1713], ["In", 0.25, 0.5, 0.1713], ["Ga", 0.5, 0.25, 0.1713], ["In", 0.75, 0.0, 0.1713], ["Ga", 0.5, 0.75, 0.1713], ["In", 0.75, 0.5, 0.1713], ["P", 0.1144, 0.125, 0.1285], ["P", 0.3856, 0.375, 0.1285], ["P", 0.1144, 0.625, 0.1285], ["P", 0.3856, 0.875, 0.1285], ["P", 0.6144, 0.125, 0.1285], ["P", 0.8856, 0.375, 0.1285], ["P", 0.6144, 0.625, 0.1285], ["P", 0.8856, 0.875, 0.1285], ["Ga", 0.0002, 0.9985, 0.0864], ["In", 0.2401, 0.2611, 0.0872], ["Ga", 0.9967, 0.4964, 0.0848], ["In", 0.2522, 0.7504, 0.0874], ["Ga", 0.5021, 0.0027, 0.0849], ["In", 0.7491, 0.2499, 0.0851], ["Ga", 0.4958, 0.5037, 0.0877], ["In", 0.7458, 0.7539, 0.0833], ["P", 0.1023, 0.3683, 0.039], ["P", 0.3801, 0.1358, 0.0467], ["P", 0.122, 0.8773, 0.0454], ["P", 0.3838, 0.6273, 0.0445], ["P", 0.6138, 0.3859, 0.0457], ["P", 0.8808, 0.1166, 0.0426], ["P", 0.6093, 0.8812, 0.0374], ["P", 0.8818, 0.6176, 0.0414], ["Ga", 0.0013, 0.2142, 0.9959], ["In", 0.2292, 0.0318, 0.0043], ["Ga", 0.0125, 0.7407, 0.0067], ["In", 0.2443, 0.5052, 0.0033], ["Ga", 0.4549, 0.2996, 0.0138], ["In", 0.7827, 0.9655, 0.9969], ["Ga", 0.4967, 0.7394, 0.9972], ["In", 0.7142, 0.5302, 0.9986], ["Si", 0.6247, 0.4687, 0.5256], ["O", 0.0246, 0.4182, 0.7076], ["Si", 0.0963, 0.3104, 0.73], ["Si", 0.4229, 0.9458, 0.7686], ["O", 0.6125, 0.4071, 0.8837], ["Hf", 0.0197, 0.9394, 0.9336], ["O", 0.2244, 0.5544, 0.6238], ["O", 0.3617, 0.1197, 0.6674], ["O", 0.869, 0.8701, 0.5536], ["Si", 0.0263, 0.8587, 0.7345], ["O", 0.4867, 0.1242, 0.8681], ["Si", 0.7294, 0.5595, 0.731], ["Si", 0.7595, 0.0091, 0.9009], ["O", 0.4063, 0.9121, 0.8958], ["Hf", 0.4467, 0.3824, 0.8673], ["O", 0.0137, 0.9967, 0.7459], ["O", 0.4315, 0.5457, 0.6611], ["O", 0.4671, 0.2915, 0.8171], ["O", 0.1831, 0.3746, 0.7616], ["O", 0.9412, 0.8324, 0.6271], ["O", 0.6098, 0.3471, 0.6475], ["O", 0.7518, 0.5843, 0.9071], ["O", 0.1649, 0.333, 0.5614], ["Si", 0.3044, 0.3592, 0.5529], ["O", 0.1532, 0.0412, 0.4487], ["Hf", 0.8139, 0.7085, 0.8733], ["O", 0.9866, 0.1312, 0.5885], ["O", 0.3347, 0.9092, 0.4277], ["Hf", 0.8628, 0.4343, 0.8218], ["O", 0.7367, 0.9558, 0.4994], ["Si", 0.2517, 0.6796, 0.5989], ["O", 0.6923, 0.6006, 0.4437], ["O", 0.4079, 0.0627, 0.7964], ["O", 0.5769, 0.0282, 0.6601], ["O", 0.9944, 0.2266, 0.7473], ["Si", 0.2138, 0.2583, 0.88], ["O", 0.6228, 0.0057, 0.9188], ["O", 0.8244, 0.5634, 0.6933], ["Si", 0.7268, 0.4442, 0.91], ["O", 0.9488, 0.9142, 0.4753], ["Si", 0.1222, 0.1021, 0.5973], ["O", 0.7975, 0.2345, 0.6155], ["O", 0.7675, 0.1098, 0.8659], ["O", 0.2141, 0.1177, 0.8734], ["O", 0.2356, 0.2358, 0.4889], ["O", 0.3807, 0.7777, 0.9613], ["Si", 0.2803, 0.1438, 0.5221], ["O", 0.721, 0.4014, 0.9552], ["Si", 0.9818, 0.1074, 0.7743], ["Si", 0.6915, 0.2307, 0.5181], ["Si", 0.1172, 0.0397, 0.8492], ["O", 0.5191, 0.8009, 0.6636], ["Si", 0.3322, 0.8929, 0.9382], ["O", 0.1707, 0.5839, 0.471], ["O", 0.0988, 0.7887, 0.7693], ["O", 0.7759, 0.4674, 0.614], ["O", 0.3308, 0.3552, 0.6657], ["O", 0.2026, 0.8275, 0.4822], ["O", 0.0831, 0.8478, 0.6897], ["O", 0.802, 0.1688, 0.5414], ["O", 0.7576, 0.299, 0.8183], ["O", 0.8253, 0.4641, 0.7552], ["O", 0.6195, 0.6637, 0.9761], ["O", 0.5076, 0.8408, 0.7846], ["Si", 0.4912, 0.6763, 0.6418], ["Hf", 0.5142, 0.3789, 0.6924], ["Si", 0.2632, 0.2194, 0.664], ["O", 0.9863, 0.7401, 0.9066], ["Si", 0.5183, 0.9922, 0.8851], ["Si", 0.0811, 0.6415, 0.9213], ["O", 0.3658, 0.3856, 0.9821], ["O", 0.7958, 0.682, 0.5883], ["O", 0.1988, 0.6401, 0.8928], ["O", 0.9503, 0.3175, 0.9584], ["Si", 0.0746, 0.8608, 0.641], ["O", 0.519, 0.2163, 0.7107], ["O", 0.7388, 0.2914, 0.4779], ["O", 0.0341, 0.3545, 0.4914], ["O", 0.6218, 0.6273, 0.6357], ["Si", 0.7991, 0.5983, 0.4786], ["O", 0.2346, 0.3192, 0.8356], ["Si", 0.7592, 0.8185, 0.7417], ["O", 0.1917, 0.0846, 0.5558], ["O", 0.1131, 0.6527, 0.9701], ["O", 0.8973, 0.8, 0.7345], ["O", 0.8413, 0.0372, 0.9404], ["O", 0.3786, 0.537, 0.8557], ["O", 0.4643, 0.9899, 0.7248], ["Si", 0.4842, 0.0886, 0.6912], ["Si", 0.6315, 0.8948, 0.6606], ["O", 0.9213, 0.5575, 0.4613], ["O", 0.2783, 0.7263, 0.8214], ["O", 0.3918, 0.7033, 0.6084], ["O", 0.3577, 0.0117, 0.963], ["O", 0.6247, 0.1242, 0.8013], ["O", 0.2397, 0.6748, 0.5506], ["Si", 0.7517, 0.158, 0.8201], ["O", 0.5231, 0.9239, 0.4724], ["O", 0.0239, 0.5104, 0.9176], ["Si", 0.6223, 0.0185, 0.4817], ["Si", 0.4958, 0.1525, 0.8196], ["O", 0.6411, 0.0753, 0.4364], ["O", 0.2946, 0.8884, 0.764], ["O", 0.3686, 0.2326, 0.5473], ["Si", 0.8293, 0.8184, 0.597], ["O", 0.1778, 0.2293, 0.702], ["Si", 0.6232, 0.839, 0.8142], ["O", 0.1195, 0.9891, 0.627], ["O", 0.3307, 0.0287, 0.4992], ["O", 0.6105, 0.485, 0.7248], ["Si", 0.0489, 0.3873, 0.538], ["Si", 0.8827, 0.22, 0.5766], ["O", 0.1663, 0.7714, 0.6199], ["Si", 0.7506, 0.3477, 0.6385], ["O", 0.9385, 0.3465, 0.5652], ["O", 0.6007, 0.5527, 0.5652], ["O", 0.077, 0.0841, 0.9705], ["O", 0.074, 0.1181, 0.8109], ["O", 0.1728, 0.9207, 0.8315], ["O", 0.0845, 0.3003, 0.8948], ["O", 0.7149, 0.8763, 0.621], ["O", 0.8499, 0.1005, 0.7906], ["O", 0.8175, 0.3404, 0.6825], ["O", 0.5876, 0.9343, 0.8476], ["Si", 0.8463, 0.8702, 0.5046], ["Si", 0.1974, 0.5713, 0.5195], ["O", 0.8058, 0.7386, 0.4894], ["O", 0.8798, 0.6014, 0.8321], ["Si", 0.9806, 0.3757, 0.9164], ["O", 0.9252, 0.8525, 0.9783], ["O", 0.7014, 0.6866, 0.7474], ["O", 0.7287, 0.8841, 0.7834], ["O", 0.6341, 0.337, 0.5447], ["O", 0.8559, 0.3876, 0.8877], ["O", 0.1877, 0.2045, 0.6243], ["O", 0.3003, 0.4699, 0.5221], ["O", 0.0739, 0.5289, 0.5404], ["O", 0.5938, 0.128, 0.5119], ["O", 0.706, 0.8794, 0.7018], ["Si", 0.1521, 0.4016, 0.8085], ["Si", 0.702, 0.5805, 0.5984], ["Si", 0.8856, 0.4394, 0.7079], ["O", 0.0147, 0.3706, 0.814], ["O", 0.187, 0.8855, 0.9326], ["Si", 0.2568, 0.9492, 0.4672], ["O", 0.6696, 0.7242, 0.8368], ["O", 0.3289, 0.306, 0.903], ["O", 0.5331, 0.4785, 0.4889], ["O", 0.7565, 0.5166, 0.5149], ["Si", 0.3334, 0.4696, 0.6332], ["O", 0.3768, 0.4107, 0.5926], ["Si", 0.21, 0.8286, 0.7973], ["O", 0.0116, 0.0086, 0.8792], ["O", 0.1689, 0.5357, 0.8213], ["O", 0.8008, 0.8808, 0.8861], ["Si", 0.2588, 0.6117, 0.8495]]}, "definitions": "The barrier for holes is the channel's valence edge less the insulator's, and that for electrons is the insulator's conduction edge less the channel's. By our own rule, the glass's valence edge passes over one filled level for every 20 anions, which in oxides usually puts it 0.2 to 0.7 eV under the highest, and with nitrogen can put it further. Its conduction edge passes over up to as many empty levels that are spread over fewer than ten atoms.", "run_times": ["r²SCAN and HSE06 on the channel's crystal in our DFT code (8 atoms): 85 s on 16 vCPUs (Intel Xeon).", "melt, quench and vibrations of the glass with PET-MAD, 6 runs (114 atoms): 2,569 to 2,647 s each on 4 vCPUs (AMD EPYC).", "r²SCAN relaxation of the glass in our DFT code, 6 runs (114 atoms): 123 to 323 s each on 16 vCPUs (AMD EPYC, Intel Xeon).", "levels of the glass in our DFT code, once with HSE06 and twice with dielectric-dependent PBE0, 6 runs (114 atoms): 223 to 369 s each on 16 vCPUs (AMD EPYC, Intel Xeon).", "melt and quench of the insulator on the channel with PET-MAD, 10 runs (244 atoms): 662 to 1,452 s each on 16 vCPUs (AMD EPYC, Intel Xeon).", "r²SCAN relaxation of the stack in our DFT code, 10 runs (244 atoms): 157 to 298 s each on 16 vCPUs (AMD EPYC)."]}